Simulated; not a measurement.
{"formula": "In4As3P", "space_group": "Pmm2", "property": "Bader charges", "method": {"name": "r²SCAN+rVV10, with Bader's analysis of the density", "program": "our DFT code", "known_error": "In our tests on over 100 crystals, our DFT code's and VASP's mean charges of an element differed by 0.01 e in the median, and by about 0.3 e at most, in perchlorates, where our DFT code's match a calculation with all the electrons."}, "notes": ["Sites are numbered by element in the order of the structure's list, and are given only where an element's atoms differ by 0.05 e or more.", "A Bader charge is not an oxidation state: in a salt it's usually smaller, and in an alloy it also counts how the atoms share the space.", "Our own script averages the atoms' charges, and gives any maximum of the density on a bond between two like atoms of a non-metal or metalloid to those atoms."], "caution": "The crystal's structure or ground state is in some doubt; see the notes after the results.", "values": {"mean_charges_e": {"In": 0.87, "As": -0.84, "P": -0.95}, "charges_of_unlike_sites_e": {"In1": 0.84, "In2": 0.9, "In3": 0.87}, "mean_basin_volumes_Å3": {"In": 22.9, "As": 32.5, "P": 30.3}}, "structure": {"cell": {"a": 4.264, "b": 8.531, "c": 6.032}, "sites": [["In", "1a", 0, 0, 0], ["In", "1b", 0, 0.5, 0.0153], ["In", "2h", 0.5, 0.2559, 0.4997], ["As", "1c", 0.5, 0, 0.2544], ["As", "2g", 0, 0.2536, 0.7538], ["P", "1d", 0.5, 0.5, 0.2533]], "relaxed_in": "r²SCAN+rVV10", "starting_structure": "a calculated one from the Materials Project"}, "ground_state": {"method": "r²SCAN+rVV10", "program": "our DFT code", "energy_above_hull_meV_per_atom": 2, "magnetic_order": "none"}, "notes_on_the_results": {"notes": ["The remaining notes are on the crystal's structure and ground state.", "In r²SCAN+rVV10, a gap as narrow as this crystal's is often half the real one, or less."]}, "run_times": {"this_property": ["Our DFT code, r²SCAN+rVV10 single point with Bader charges (8 atoms, 180 k-points): 14 s on 4 vCPUs (AMD EPYC)."]}}